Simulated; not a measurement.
{"material": "AlN with Cr on 4.17% of the cation sites, stress-free", "series": ["AlN with 2 X on cation sites, in a cell of 48 formula units, stress-free: the element X changes", "AlN with n Cr on cation sites, in a cell of 48 formula units, stress-free: the number n changes"], "method": "Plane-wave PAW DFT in our DFT code, with static nuclei, in a neutral periodic cell of 48 formula units, Al46Cr2N48. Structures were searched with the learned potential PET-MAD, which also proposed the steps, and relaxed on r²SCAN+rVV10's forces at the k-point (¼, ¼, ¼). Values in r²SCAN, PBEsol and LDA are each relaxed again in that functional, on its own lattice, and HSE06's are single points on the r²SCAN+rVV10 structures. Energies, gaps and charges are taken on four k-points that include Γ, after a search for lower electronic states, which also tries spin in the main method, and in the others if the gap is narrow. A gap is between the last filled and the first empty level there, a defect's included. The smooth cutoff is centred at 570 eV, or 510 eV in HSE06. The cell's size and c/a are free, and it keeps its hexagonal shape. The cations are in one fixed quasi-random arrangement. The moments of Cr start high and parallel, and there is no Hubbard U. The search for lower states seldom changes that order, though opposed moments can lie lower, and by unlike amounts in different structures. Coordinations are Hoppe's effective ones, with their weighted bond lengths. The dopants' and vacancies' sites aren't searched again in the reversed state, so it can differ in energy. Uniform reversal is a climbing elastic band on which the columns of atoms along c are held in step. The atoms are otherwise free. A barrier is its top over the starting state. That top wasn't tested for a second unstable direction, so a lower way may lie beside it. The polarisation is half the charge that a reversal moves along c, by Berry phases. Those phases, and the images' and the reversed state's energies, are at (¼, ¼, ¼). The steepest slope is the field along c at which the band's own path would run downhill throughout. Nothing is relaxed in a field, so it only estimates the intrinsic coercive field. Real films switch by nuclei and moving walls, at lower fields. The free path holds no atoms, and its barrier depends on the cell's size. It was searched with PET-MAD, on which its way between the saddles rests. The other methods have only the saddle that is highest in the main one.", "known_errors": ["The checks against measurements give mean differences, for r²SCAN+rVV10 unless another method is named. Our marks were set beforehand. A value's is in brackets, and changes between compositions or stresses have to be within 50% of their size, with 80% going the right way.", "The polarisation, against the remanent one of AlScN, AlBN, AlYN, AlGdN, GaScN and ZnMgO films: 7% off on 15 values (mark 10%); the changes are 37% off; 6 of 6 go the right way. This met our marks.", "The steepest slope of a uniform reversal's energy against its polarisation, in stress-free cells, against alloy films' coercive fields: 4.0 times as large on 9 values (mark 50%). This missed our marks. In clamped AlScN it's 6 times. Films switch by nuclei and moving walls.", "That slope's relative changes, against those of coercive fields: the changes are 39% off; 12 of 14 go the right way. This met our marks.", "Barriers have no measured values. Other dopants weren't checked, nor the effects of vacancies.", "VASP's r²SCAN+rVV10 differs by 1% on 6 barriers (of 228 meV per formula unit on average).", "In undoped crystals, on 24 barriers (of 409 meV per formula unit on average), the differences from the RPA are 3% for r²SCAN+rVV10, 4% for r²SCAN, 8% for PBEsol, 4% for LDA and 2% for HSE06.", "The free path is searched twice, the second time harder, and the lower sound one is kept. ", "Our DFT code warns that the Berry phases' mesh is coarse, but 2×2×4 k-points changed 7 polarisations by 0.2% at most.", "Another quasi-random arrangement of the dopants changed 12 uniform barriers by 4% on average, and 19 meV per formula unit at most."], "starting_state": {"r²SCAN+rVV10": {"a_A": 3.115, "c_A": 4.964, "c_over_a": 1.594, "mean_u": 0.383, "least_and_most_buckling_of_a_column_A": [0.53, 0.59], "volume_per_cation_site_A3": 20.85, "by_element": {"Al": {"coordination": 4.0, "bond_A": 1.89, "bader_charge_e": 2.5}, "Cr": {"coordination": 4.0, "bond_A": 1.966, "bader_charge_e": 1.59}, "N": {"coordination": 4.0, "bond_A": 1.892, "bader_charge_e": -2.46}}, "moment_muB": 6.0}, "gap_eV": {"r²SCAN+rVV10": 0.89, "HSE06": 2.4}}, "uniform_reversal": {"by the layered hexagonal structure": {"motion": "Each buckled layer flattens, and buckles the other way.", "barrier_meV_per_formula_unit": {"r²SCAN+rVV10": 191.3, "r²SCAN": 200.0, "PBEsol": 161.9, "LDA": 161.1, "HSE06": 189.2}, "polarisation_uC_per_cm2": {"r²SCAN+rVV10": 132.7, "r²SCAN": 132.6}, "no_polarisation": {"PBEsol": "The gap falls under 0.15 eV on this route.", "LDA": "The gap falls under 0.15 eV on this route."}, "steepest_slope_as_a_field_there_and_back_MV_per_cm": {"r²SCAN+rVV10": [27.8, 27.6], "r²SCAN": [28.7, 28.6]}, "reversed_state's_energy_meV_per_formula_unit": {"r²SCAN+rVV10": 0.0, "r²SCAN": 0.0, "PBEsol": 0.0, "LDA": 0.0}, "r²SCAN+rVV10": {"anions'_mean_travel_against_the_cations_A": 1.161, "effective_charge_of_an_anion_over_that_travel_e": -2.98, "images": {"charge_switched_uC_per_cm2": [0.0, 8.3, 20.7, 38.1, 62.2, 92.0, 132.9, 173.3, 204.2, 228.1, 245.5, 257.7, 265.5], "energy_meV_per_formula_unit": [0.0, 15.7, 59.1, 117.8, 170.9, 191.4, 180.1, 191.4, 169.7, 115.5, 56.6, 14.2, 0.0], "largest_force_left_eV_per_A": 0.08}}, "top": {"r²SCAN+rVV10": {"a_A": 3.266, "c_A": 4.269, "c_over_a": 1.307, "mean_u": 0.5331, "least_and_most_buckling_of_a_column_A": [-0.14, -0.13], "volume_per_cation_site_A3": 19.72, "by_element": {"Al": {"coordination": 4.3, "bond_A": 1.922, "bader_charge_e": 2.52}, "Cr": {"coordination": 4.8, "bond_A": 2.007, "bader_charge_e": 1.6}, "N": {"coordination": 4.3, "bond_A": 1.925, "bader_charge_e": -2.49}}, "moment_muB": 6.0}, "gap_eV": {"r²SCAN+rVV10": 1.18, "HSE06": 2.73}}}}, "lowest_free_path_found": {"search": "PET-MAD relaxed 10 paths, towards 1 reversed state. The one that was kept, by its r²SCAN+rVV10 top, began as the route by the layered hexagonal structure, taken by single columns. It has 21 high summits in PET-MAD, of which r²SCAN+rVV10 refined 1.", "barrier_meV_per_formula_unit": {"r²SCAN+rVV10": 95.2, "r²SCAN": 91.6, "PBEsol": 92.9, "LDA": 96.8, "HSE06": 92.0}, "r²SCAN+rVV10": {"barrier_eV_per_cell": 4.57, "barrier_over_the_lowest_uniform_one": 0.5, "columns_at_the_top": {"under a fifth of the way": 18, "on their way": 1, "over four fifths of the way": 5}}, "top": {"r²SCAN+rVV10": {"a_A": 3.126, "c_A": 5.026, "c_over_a": 1.608, "mean_u": 0.4365, "least_and_most_buckling_of_a_column_A": [-0.61, 0.62], "volume_per_cation_site_A3": 21.27, "by_element": {"Al": {"coordination": 3.9, "bond_A": 1.885, "bader_charge_e": 2.5}, "Cr": {"coordination": 4.0, "bond_A": 1.967, "bader_charge_e": 1.6}, "N": {"coordination": 3.9, "bond_A": 1.887, "bader_charge_e": -2.46}}, "moment_muB": 6.0}, "gap_eV": {"r²SCAN+rVV10": 0.88, "HSE06": 2.39}}}, "changes": {"from": "AlN, stress-free", "the barrier to uniform reversal by the layered hexagonal structure, in meV per formula unit": {"r²SCAN+rVV10": -34.9, "r²SCAN": -34.8, "PBEsol": -32.6, "LDA": -33.0, "HSE06": -34.4, "methods_agree_on_the_sign": "yes"}, "the barrier on the lowest free path found, in meV per formula unit": {"r²SCAN+rVV10": 0.2, "r²SCAN": 0.2, "PBEsol": 0.4, "LDA": 0.8, "HSE06": 0.0, "methods_agree_on_the_sign": "too close to tell"}, "the polarisation that reverses by the layered hexagonal structure, in μC/cm²": {"r²SCAN+rVV10": -2.3, "r²SCAN": -2.1, "methods_agree_on_the_sign": "yes among these, but there is no value in PBEsol and LDA"}}, "r²SCAN+rVV10_structure_at_the_top_by_the_layered_hexagonal_structure": {"cell_A": [[9.799, 0.0, 0.0], [0.0, 11.315, 0.0], [0.0, 0.0, 8.539]], "fractional_positions": {"Al": "0.9999 0.9996 0.9629; 0.1681 0.2498 0.9624; 0.0017 0.1662 0.2114; 0.1684 0.4166 0.2124; 0.9968 0.9995 0.4614; 0.1670 0.2513 0.4620; 0.0014 0.1660 0.7130; 0.1679 0.4165 0.7120; 0.0016 0.4989 0.9612; 0.1657 0.7497 0.9625; 0.0005 0.6644 0.2099; 0.1654 0.9154 0.2150; 0.0003 0.4990 0.4636; 0.1637 0.7460 0.4620; 0.9985 0.6656 0.7147; 0.1631 0.9144 0.7100; 0.3312 0.0007 0.9574; 0.5013 0.2500 0.9635; 0.3342 0.1674 0.2150; 0.5007 0.4163 0.2108; 0.5040 0.2526 0.4611; 0.3353 0.1694 0.7101; 0.5023 0.4175 0.7136; 0.3344 0.4997 0.9609; 0.4982 0.7516 0.9649; 0.3302 0.6662 0.2105; 0.4964 0.9207 0.2142; 0.3349 0.4999 0.4635; 0.4963 0.7511 0.4601; 0.3329 0.6667 0.7139; 0.5009 0.9170 0.7109; 0.6656 0.0006 0.9634; 0.8349 0.2493 0.9610; 0.6686 0.1673 0.2117; 0.8371 0.4141 0.2102; 0.6679 0.0013 0.4612; 0.8354 0.2498 0.4637; 0.6677 0.1668 0.7131; 0.8341 0.4167 0.7144; 0.6682 0.5008 0.9658; 0.8318 0.7493 0.9648; 0.8328 0.9174 0.2104; 0.6694 0.4986 0.4592; 0.8346 0.7503 0.4603; 0.6653 0.6671 0.7080; 0.8319 0.9162 0.7140", "Cr": "0.3289 0.0006 0.4707; 0.6627 0.6680 0.2202", "N": "0.9990 0.0001 0.2280; 0.1673 0.2503 0.2288; 0.0020 0.1658 0.4797; 0.1676 0.4172 0.4789; 0.9989 0.9994 0.7299; 0.1677 0.2501 0.7291; 0.0015 0.1664 0.9783; 0.1684 0.4163 0.9791; 0.0016 0.4988 0.2286; 0.1649 0.7481 0.2277; 0.9980 0.6642 0.4811; 0.1568 0.9099 0.4781; 0.0014 0.4989 0.7293; 0.1656 0.7489 0.7301; 0.9991 0.6655 0.9769; 0.1667 0.9164 0.9800; 0.3295 0.0019 0.2339; 0.5018 0.2502 0.2274; 0.3374 0.1751 0.4789; 0.5027 0.4182 0.4794; 0.3308 0.0004 0.7244; 0.5023 0.2509 0.7306; 0.3344 0.1661 0.9794; 0.5009 0.4171 0.9786; 0.3349 0.5001 0.2296; 0.4893 0.7561 0.2285; 0.3319 0.6663 0.4803; 0.5052 0.9165 0.4795; 0.3346 0.4996 0.7283; 0.4999 0.7504 0.7300; 0.3324 0.6661 0.9775; 0.4972 0.9190 0.9789; 0.6661 0.0007 0.2274; 0.8359 0.2488 0.2294; 0.6685 0.1673 0.4788; 0.8348 0.4159 0.4809; 0.6663 0.0007 0.7307; 0.8347 0.2495 0.7285; 0.6683 0.1671 0.9791; 0.8351 0.4158 0.9771; 0.6712 0.4932 0.2275; 0.8398 0.7514 0.2286; 0.6649 0.6670 0.4746; 0.8318 0.9165 0.4797; 0.6682 0.5019 0.7309; 0.8310 0.7492 0.7298; 0.6641 0.6677 0.9839; 0.8325 0.9164 0.9784"}}, "run_times": ["one route's r²SCAN+rVV10 relaxations and elastic bands in our DFT code, with starts and steps from PET-MAD (96 atoms): 6,154 s on 4 vCPUs (AMD EPYC).", "a search for paths with PET-MAD, and its r²SCAN+rVV10 saddles in our DFT code (96 atoms): 3,276 s on 8 vCPUs (AMD EPYC).", "a search for paths with PET-MAD, and its r²SCAN+rVV10 saddles in our DFT code (96 atoms): 5,100 s on 16 vCPUs (AMD EPYC).", "r²SCAN+rVV10 single points in our DFT code, with a search for lower electronic states and Bader charges (96 atoms): 796 s on 8 vCPUs (AMD EPYC).", "the phases, bands and saddle relaxed again in r²SCAN, in our DFT code, with steps from PET-MAD (96 atoms): 1,280 s on 4 vCPUs (AMD EPYC).", "r²SCAN single points in our DFT code, with a search for lower electronic states (96 atoms): 778 s on 8 vCPUs (AMD EPYC).", "the phases, bands and saddle relaxed again in PBEsol, in our DFT code, with steps from PET-MAD (96 atoms): 960 s on 4 vCPUs (AMD EPYC).", "PBEsol single points in our DFT code, with a search for lower electronic states (96 atoms): 510 s on 8 vCPUs (AMD EPYC).", "the phases, bands and saddle relaxed again in LDA, in our DFT code, with steps from PET-MAD (96 atoms): 1,386 s on 4 vCPUs (AMD EPYC).", "LDA single points in our DFT code, with a search for lower electronic states (96 atoms): 266 s on 8 vCPUs (AMD EPYC).", "HSE06 single points in our DFT code, with a search for lower electronic states (96 atoms): 110 s on one H100.", "r²SCAN+rVV10 single points in our DFT code, with a search for lower electronic states and Berry phases (96 atoms): 1,252 s on 8 vCPUs (AMD EPYC).", "r²SCAN single points in our DFT code, with a search for lower electronic states and Berry phases (96 atoms): 1,486 s on 8 vCPUs (AMD EPYC).", "PBEsol single points in our DFT code, with a search for lower electronic states and Berry phases (96 atoms): 693 s on 8 vCPUs (AMD EPYC).", "LDA single points in our DFT code, with a search for lower electronic states and Berry phases (96 atoms): 452 s on 8 vCPUs (AMD EPYC)."]}